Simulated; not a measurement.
{"formula": "Sr2CuAu4Zn3", "space_group": "P-4m2", "property": "relaxed structure and formation energy", "method": {"name": "r²SCAN", "program": "dft", "known_error": "On alloys and other crystals with few anions or none in our tests, it missed measured formation enthalpies by 0.05 eV per atom and volumes by 1.5% on average. Its competing phases and elements may have used any of our builds. Put on one zero, their energies agreed within 0.13 meV per atom in nine of ten, but about one magnetic run in fifty ended in another state."}, "notes": ["A learned potential took the relaxation's first steps, and DFT finished it. No distortion of lower symmetry was looked for, except any that an order of spins or orbitals brings, so the crystal may be unstable against one.", "The values with spin–orbit coupling rest on a further run, with no atom moved. All the others leave it out.", "The hull is built from a list of measured and predicted phases of these elements, in the same method. Most of those were relaxed by a learned potential and then loosely by DFT, which in a few left the potential's cell as it was.", "In our tests the cohesive energies of 22 transition metals missed by 0.4 eV per atom on average, and a compound carries its elements' errors in proportion.", "The states at the Fermi level are averaged over about 0.1 eV.", "A label such as Au1 counts that element's sites, in the structure's order.", "The formation energy is relative to fcc Sr (ferromagnetic in r²SCAN, unlike the real metal; the moments lower that metal by about 8 meV per Sr atom), fcc Cu, fcc Au and hcp Zn.", "Our list of phases has no other structure of this formula, so none was compared."], "structure": {"cell": {"a": 4.564, "c": 10.058}, "sites": [["Sr", "2g", 0, 0.5, 0.2475], ["Cu", "1a", 0, 0, 0], ["Au", "1c", 0.5, 0.5, 0.5], ["Au", "1d", 0, 0, 0.5], ["Au", "2g", 0, 0.5, 0.8762], ["Zn", "1b", 0.5, 0.5, 0], ["Zn", "2g", 0, 0.5, 0.6235]], "relaxed_in": "r²SCAN", "before_relaxation": {"source": "a calculated one from the Alexandria database", "space_group": "P-4m2", "cell": {"a": 4.604, "c": 10.299}, "sites": [["Sr", "2g", 0, 0.5, 0.2457], ["Cu", "1a", 0, 0, 0], ["Au", "1c", 0.5, 0.5, 0.5], ["Au", "1d", 0, 0, 0.5], ["Au", "2g", 0, 0.5, 0.8752], ["Zn", "1b", 0.5, 0.5, 0], ["Zn", "2g", 0, 0.5, 0.6265]]}}, "values": {"formation_energy_eV_per_atom": -0.497, "energy_above_hull_meV_per_atom": 43, "cohesive_energy_eV_per_atom": 3.06, "band_gap_eV": 0.0, "states_at_fermi_level_per_eV_per_atom": 0.43, "unenhanced_sommerfeld_coefficient_mJ_per_K2_per_mol_of_atoms": 1.02, "density_g_per_cm3": 9.69, "volume_Å3_per_atom": 20.95, "magnetic_order": "none", "formation_energy_with_spin_orbit_eV_per_atom": -0.507, "band_gap_with_spin_orbit_eV": 0.0, "states_at_fermi_level_with_spin_orbit_per_eV_per_atom": 0.43, "dimensions_of_bonding": 3, "is_polar": false, "nearest_neighbours_Å": {"Au–Zn": 2.54, "Cu–Au": 2.6, "Sr–Cu": 3.38}, "neighbours": {"Sr": "2 Cu at 3.38 Å, 6 Zn (2 at 3.38 and 4 at 3.48 Å) and 8 Au (4 at 3.41 and 4 at 3.46 Å)", "Cu": "4 Au at 2.60 Å, 4 Zn at 3.23 Å and 4 Sr at 3.38 Å", "Au1 and Au2": "4 Zn at 2.60 Å, 4 Au at 3.23 Å and 4 Sr at 3.41 Å", "Au3": "3 Zn (1 at 2.54 and 2 at 2.60 Å), 2 Cu at 2.60 Å and 4 Sr at 3.46 Å", "Zn1": "4 Au at 2.60 Å, 4 Cu at 3.23 Å and 4 Sr at 3.38 Å", "Zn2": "5 Au (1 at 2.54 and 4 at 2.60 Å) and 4 Sr at 3.48 Å"}, "lowest_mixture_of_other_formulas": [{"formula": "SrAu2Zn2", "space_group": "I4/mmm", "share_of_atoms": 0.667, "formation_energy_eV_per_atom": -0.558, "structure_is_from": "OQMD"}, {"formula": "SrAu2", "space_group": "Imma", "share_of_atoms": 0.2, "formation_energy_eV_per_atom": -0.793, "structure_is_from": "the Materials Project"}, {"formula": "Cu3Zn", "space_group": "Pm-3m", "share_of_atoms": 0.133, "formation_energy_eV_per_atom": -0.076, "structure_is_by_analogy": true}], "energy_above_that_mixture_meV_per_atom": 43}, "notes_on_the_results": {"notes": ["No lower state came from starting with parallel spins."]}, "run_times": {"relaxation_and_ground_state": ["The learned potential PET-MAD, first guess at the structure, which DFT may not use (10 atoms): 10 s on 4 vCPUs (AMD EPYC).", "r²SCAN single point, 5 runs (10 atoms): from 16 s (192 k-points, light settings) to 58 s (432 k-points) on 4 vCPUs (AMD EPYC), summing to 2.9 min.", "r²SCAN relaxation, 2 runs (10 atoms): 14 s (192 k-points, 6 steps) and 17 s (432 k-points, 5 steps) on 16 vCPUs (AMD EPYC).", "r²SCAN single point with band energies (10 atoms, 216 k-points, bands at 121 k-points): 29 s on 16 vCPUs (AMD EPYC).", "r²SCAN single point with density of states (10 atoms, 147 k-points, 1,176-point k-mesh for the density of states): 19 s on 16 vCPUs (AMD EPYC).", "r²SCAN+SOC single point with density of states (10 atoms, 147 k-points, 1,176-point k-mesh for the density of states): 52 s on 16 vCPUs (AMD EPYC).", "Together these used 47 vCPU-minutes."]}}